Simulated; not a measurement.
{"property": "core-level binding energies and their shifts (XPS)", "surface": "Ru(0001), with a full layer of H in fcc hollows", "species": "F (fluorine atom), after a reaction on the surface. It has become HF (with H from the slab, with no bond to the surface). Within the slab 3 Ru–H bonds opened.", "structure_from": "r²SCAN+rVV10 in our DFT code relaxed it, after a search with a learned potential. That search was for the whole adsorbate and met this product on the way, so other products may lie lower, and the barrier to it wasn't calculated. In that functional it lies at -3.34 eV from the clean slab and the free adsorbate.", "series": ["Core levels of the products of the adsorption of single atoms on Ru(0001), with a full layer of H in fcc hollows, changing the element", "Core levels of the products of the adsorption of the radicals CH3, NH2, OH and F on Ru(0001), with a full layer of H in fcc hollows, changing the element", "Core levels of the products of the adsorption of F on Ru(0001), changing how the surface is ended"], "slab": "The slab was cut from the bulk crystal, with 4 atomic layers. The lowest 2 are held at the bulk's places. Here its cell has 64 Ru, 16 H and F in all, on 1.01 nm², which makes 0.99 of the added species per nm².", "definition": "A binding energy is the energy that takes one electron out of that atom's core shell, with the other electrons relaxed and the nuclei held, as in the main line of an X-ray photoelectron spectrum (XPS). It counts from the Fermi level. For a shift from a gas, the clean face's work function is added. A shift is this line less the other, so that a positive one is a higher binding energy. Its initial-state part is the change in the depth of the shell's Kohn–Sham level without a hole, and its final-state part is the rest, which is negative where the hole is better screened. Satellites, multiplets and vibrations are left out.", "method": "Plane-wave PAW DFT in VASP 6.6.1, in r²SCAN, RPBE and PBEsol, all on that one structure, with a cutoff of 450 eV, real-space projectors, Gaussian smearing of 0.15 eV, a shifted 3×3 mesh, and the Coulomb kernel cut off across the vacuum. The PAW files are Ru, H and F. Each energy is the difference of two self-consistent total energies, with and without the hole (ΔSCF). The hole is spherical and has no spin, and the rest of the core is frozen. The runs have no spin. The electron goes to the Fermi level. Our own classical correction, for a charge and its mirror image with the calculated dipole, takes out the repulsion of the hole's periodic images. Charges are Bader's, from critic2, and count the hole's own. They're only a rough guide to a shift, since a hole makes its atom's basin swell, and the border between two atoms of one element moves easily. So a species' gain of Bader electrons overstates what the hole draws from the slab, most of all where its atom is bonded to the surface. A bond here is a distance within about 0.4 Å of the sum of two covalent radii.", "scale": "The calculation gives only differences, so each functional is made to match one measured line of each element, which no shift depends on: F 1s at 694.31 eV in HF gas (as given by Beach, 1985); Ru 3d5/2 at 280 eV from the Fermi level in ruthenium (as given by the X-Ray Data Booklet).", "known_errors": "Our lab check was on faces of metals, clean and with atoms or small molecules. r²SCAN missed 19 measured shifts of the substrate's own top atoms by 0.07 eV on average, or 20% of their mean size (RPBE by 0.06 eV and PBEsol by 0.06 eV), and by 0.1 at most, and had the right sign in 15 of the 15 of 0.2 eV or more. It missed 34 binding energies by 0.20 eV on average, or 0.05% (RPBE by 0.26 eV and PBEsol by 0.27 eV), and by 0.7 at most. In a change of those from one species or surface to another it missed by 0.29 eV, or 23% of the changes' mean size. That met our own marks. It had no case like this one, with such a species on this sort of substrate, so these values' errors may be larger. On the molecules by which we chose the PAW files, r²SCAN's shifts differed on average from those of all-electron PySCF, whose whole core relaxes, by 0.03 eV for F (3%; 8 molecules; 0.01 eV in the final-state part alone) and 0.34 eV for Ru (5%; 3 molecules; 0.07 eV in the final-state part alone). In tests on Al, Cu or Ru, a line moved by 0.02 eV on average and 0.07 at most with the holes twice as far apart, at the same coverage (6 holes, in PBEsol); by 0.01 eV on average and 0.02 at most with a finer k-mesh (6 holes, in PBEsol); by 0.04 eV on average and 0.14 at most with a cutoff of 600 eV and exact projectors (6 holes, in r²SCAN). At the top of a tall species the holes' distance moved one by 0.11 eV. No thicker slab of a metal was tested. No shift of a surface species from a free molecule was checked against measurements, and such a one also has the error of the face's vacuum level. The lines are for this coverage, and include the field of the species in the other cells. In three PBEsol tests outside metals, a quarter of the coverage moved a line by 0.14 to 0.37 eV, or 14 to 27% of the species' change to the vacuum level. A line also depends on its structure: bonds 0.02 Å shorter moved one molecule's Hf 4f by 0.22 eV.", "substrate": {"about": "Its own lines are of a hole in a supercell of 96 atoms of the bulk crystal, at the slab's calculated lattice. The scales' crystals have lattices of their own, so even a pure metal's line can differ a little from the one that sets its scale.", "binding_energy_eV": {"Ru 3d5/2": {"r²SCAN": 279.99, "RPBE": 280.0, "PBEsol": 279.99}}, "clean_face's_work_function_eV": {"r²SCAN": 5.0, "RPBE": 4.84, "PBEsol": 5.03}, "work_function_with_the_species_in_r²SCAN_eV": 5.67}, "lines": [{"line": "F 1s", "atom": "F1", "which_is": "F in HF (which has no bond to the surface), bonded to H", "atoms_like_it_with_itself": 1, "bond_lengths_ang": {"H": [0.94]}, "height_over_the_clean_face's_outermost_heavy_atom_ang": 3.1, "doubt": "The hole draws much of an electron from the slab, although its species has no bond to the surface. That state may be weak in a spectrum, whose main line would then lie higher.", "binding_energy_eV": {"r²SCAN": 684.92, "RPBE": 684.92, "PBEsol": 684.81}, "shifts": [{"from": "free HF's F bonded to H", "eV": {"r²SCAN": -4.39, "RPBE": -4.55, "PBEsol": -4.48}, "initial-state_part_in_r²SCAN_eV": -0.79, "final-state_part_in_r²SCAN_eV": -3.6}], "in_r²SCAN": {"bader_charge_without_and_with_the_hole_e": [-0.81, -0.13], "species'_gain_of_bader_electrons_with_the_hole": 0.44, "correction_for_the_hole's_images_already_included_eV": -0.13}}, {"line": "Ru 3d5/2", "atom": "Ru2", "which_is": "surface Ru bonded to 2 H and 9 Ru", "atoms_like_it_with_itself": 3, "bond_lengths_ang": {"H": [1.88, 1.88], "Ru": "2.60 to 2.72"}, "height_over_the_clean_face's_outermost_heavy_atom_ang": 0.0, "binding_energy_eV": {"r²SCAN": 279.75, "RPBE": 279.76, "PBEsol": 279.75}, "shifts": [{"from": "the substrate's own line", "eV": {"r²SCAN": -0.25, "RPBE": -0.24, "PBEsol": -0.24}, "initial-state_part_in_r²SCAN_eV": -0.19, "final-state_part_in_r²SCAN_eV": -0.06}], "in_r²SCAN": {"bader_charge_without_and_with_the_hole_e": [0.1, -0.2], "correction_for_the_hole's_images_already_included_eV": 0.0}}], "agreement_of_the_functionals": {"shifts_whose_sign_they_agree_on": 2, "shifts_whose_sign_they_disagree_on": 0, "their_mean_span": "0.09 eV, or 4% of the shifts' mean size"}, "clean_face's_top_atoms'_binding_energies_in_r²SCAN_eV": ["Ru bonded to 3 H and 9 Ru, 0.0 Å deep: 279.77", "Ru bonded to 12 Ru, 2.1 Å deep: 280.10"], "structure": {"about": "In Å, with z along the outward normal. The atoms with lines are numbered, and the rest of the species and the slab's nearest atoms follow.", "cell_ang": [[10.788, 0.0, 0.0], [-5.394, 9.343, 0.0], [0.0, 0.0, 20.0]], "atoms": ["F1 0.00 0.00 0.00", "Ru2 -1.35 0.76 -3.17", "H -0.01 -0.01 -0.94", "H -2.69 -0.01 -2.11", "H -1.35 2.32 -2.11", "Ru -1.37 -0.78 -5.25", "Ru -0.02 1.55 -5.25", "Ru -2.71 1.55 -5.24", "Ru -0.02 -1.54 -3.17", "Ru 1.31 0.76 -3.17", "Ru -0.01 3.09 -3.14", "Ru -2.70 -1.55 -3.14", "Ru -2.72 3.11 -3.14", "Ru -4.06 0.78 -3.14", "H 2.67 -0.01 -2.11", "H 1.32 2.32 -2.11", "H -1.36 -2.32 -2.11", "H 1.33 -2.32 -2.11", "H -4.06 2.33 -2.10"]}, "run_times": ["the ground state of a slab in VASP, in PBEsol and then RPBE and then r²SCAN (81 atoms): 1,136 s on 16 vCPUs (AMD EPYC).", "a core hole of a slab in VASP, in PBEsol and then RPBE and then r²SCAN, 2 runs (81 atoms): 1,225 to 2,634 s each on 16 vCPUs (AMD EPYC)."]}